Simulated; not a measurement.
{"formula": "Zr5Co2Ir", "space_group": "I4/mcm", "property": "electric field gradients and quadrupole couplings", "method": {"name": "r²SCAN", "program": "dft", "known_error": "These runs use's own PAW data, which differ from the ground state's."}, "notes": ["The gradients are for atoms at rest. Vzz is the tensor's principal value of largest size. A coupling is the size of eQVzz/h, for the isotope's tabulated quadrupole moment Q (Stone, IAEA, INDC(NDS)-0833, 2021). A site's number counts its element's sites in the structure's order.", "Spin–orbit coupling is left out, which can move the gradients at and beside Ir. In our tests it moved some heavy elements' by next to nothing, and Bi's in Bi₂Se₃ by over half.", "The remaining notes are on the crystal's structure and ground state.", "r²SCAN puts the magnetic metals Cr, Fe and Co too low in energy beside many of their compounds, so one that has been made can seem unstable, most of all where that element is among its competing phases."], "caution": "Some of these results are doubtful; see the notes after them.", "values": {"sites": {"Zr1": {"Vzz_1e21_V_per_m2": 3.51, "asymmetry": 0.0, "isotope": "91Zr", "quadrupole_coupling_size_MHz": 14.9, "highest_NQR_line_MHz": 4.48}, "Zr2": {"Vzz_1e21_V_per_m2": 5.68, "asymmetry": 0.16, "isotope": "91Zr", "quadrupole_coupling_size_MHz": 24.2, "highest_NQR_line_MHz": 7.22}, "Co": {"Vzz_1e21_V_per_m2": 5.07, "asymmetry": 0.18, "isotope": "59Co", "quadrupole_coupling_size_MHz": 51.5, "highest_NQR_line_MHz": 11.0}, "Ir": {"Vzz_1e21_V_per_m2": -6.9, "asymmetry": 0.0, "Vzz_axis": "along c", "isotope": "191Ir", "quadrupole_coupling_size_MHz": 136, "highest_NQR_line_MHz": 68.0}}}, "structure": {"cell": {"a": 6.596, "c": 13.544}, "sites": [["Zr", "4c", 0, 0, 0], ["Zr", "16l", 0.1697, 0.6697, 0.1453], ["Co", "8h", 0.3705, 0.8705, 0], ["Ir", "4a", 0, 0, 0.25]], "relaxed_in": "r²SCAN", "starting_structure": "a calculated one from the Alexandria database"}, "ground_state": {"method": "r²SCAN", "program": "dft", "energy_above_hull_meV_per_atom": 66, "magnetic_order": "none"}, "notes_on_the_results": {"notes": ["By Löwdin's projections in the DFT code, Ir's d orbitals hold 7.96 electrons, and dxy + dx²−y² − (dxz + dyz)/2 − dz² is +0.02, with z along the axis of Vzz. These counts move charge from anions to cations, so they compare only between sites with like neighbours, and to about 0.03 electron. A positive imbalance makes Vzz more positive, but uneven p orbitals, which aren't counted, often outweigh it.", "The gradient at Ir is less sure than the known error says.", "At Zr1, Zr2 and Co, a coarser mesh of k-points may change the gradient by up to a quarter, or by 0.04 × 10²¹ V/m² where it is small."]}, "run_times": {"this_property": ["r²SCAN single point with electric field gradients (16 atoms, 800 k-points): 53 s on 4 vCPUs (Intel Xeon).", "r²SCAN single point with electric field gradients on a coarser k-mesh as a check (16 atoms, 392 k-points): 56 s on 4 vCPUs (Intel Xeon).", "r²SCAN single point (16 atoms, 392 k-points): 17 s on 16 vCPUs (AMD EPYC).", "Together these used 12 vCPU-minutes."]}}